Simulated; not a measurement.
{"formula": "CsRu(PO4)2", "space_group": "P-3", "property": "Mössbauer parameters", "of": {"nucleus": "99Ru"}, "method": {"name": "r²SCAN", "program": "dft", "known_error": "In our tests its isomer shifts missed 11 measured ones by 0.06 mm/s on average, of a range of 1.9."}, "notes": ["The parameters are for atoms at rest. Velocities are for the γ ray of 89.4 keV. The coupling is eQVzz, for the excited level's tabulated quadrupole moment Q of +231 mb (Stone, IAEA, INDC(NDS)-0833, 2021).", "The hyperfine field rests on the calculated magnetic order, leaves out its orbital and dipolar parts, which can be as large, and isn't given as a value. In our tests on two oxides, with parallel spins, it was 0.9 and 2.9 times the measured one.", "The isomer shift is against Ru metal, from the density at the nucleus by a straight line that is fitted to the measured shifts of 11 sites. Four of those are complex ions, which we calculated in salts of our own choice. We haven't compared this nucleus's calculated couplings with measured ones.", "The gradients are those of the magnetic state, whose order, uneven filling of the orbitals or slight distortion can give a site a gradient or an asymmetry that the structure's symmetry forbids.", "The gradient at Ru depends on how its open d shell is filled, which spin–orbit coupling, left out here, can change. In our tests on four salts of Fe with nearly degenerate d orbitals, the splittings were mostly 1.6 to 3 times too large.", "The remaining notes are on the crystal's structure and ground state.", "r²SCAN can choose the wrong magnetic order, or give one to a crystal that really has none."], "caution": "The crystal's structure or ground state is in some doubt; see the notes after the results.", "values": {"sites": {"Ru": {"isomer_shift_mm_per_s": -0.01, "quadrupole_coupling_mm_per_s": -0.09, "Vzz_1e21_V_per_m2": -1.21, "asymmetry": 0.56, "Vzz_axis": "at 48° to its shortest bond (to O)", "contact_hyperfine_field_T": null}}}, "structure": {"cell": {"a": 4.852, "c": 9.147}, "sites": [["Cs", "1a", 0, 0, 0], ["Ru", "1b", 0, 0, 0.5], ["P", "2d", "1/3", "2/3", 0.3155], ["O", "2d", "1/3", "2/3", 0.1532], ["O", "6g", 0.0565, 0.3484, 0.377]], "relaxed_in": "r²SCAN", "starting_structure": "a calculated one, made by putting other elements into a structure from the Materials Project or the Crystallography Open Database and relaxing it with the learned potential PET-OMat"}, "ground_state": {"method": "r²SCAN", "program": "dft", "energy_above_hull_meV_per_atom": 0, "magnetic_order": "antiferromagnetic"}, "notes_on_the_results": {"notes": ["At Ru the calculation gives a contact hyperfine field of size 48.7 T.", "By Löwdin's projections, Ru's d orbitals hold 5.85 electrons, and dxy + dx²−y² − (dxz + dyz)/2 − dz² is −0.02, with z along the axis of Vzz. These counts move charge from anions to cations, so they compare only between sites with like neighbours, and to about 0.03 electron. A positive imbalance makes Vzz more positive, but uneven p orbitals, which aren't counted, often outweigh it.", "The remaining notes are on the crystal's structure and ground state.", "A non-collinear magnetic order, of which none was calculated, is likely to be lower.", "Without a U, the gap in r²SCAN of a compound with moments on an open d shell can be several times too narrow.", "The ground state leaves out spin–orbit coupling, which is strong on Ru, and can change or remove the moments, and with them the order and any gap."]}, "run_times": {"this_property": ["r²SCAN single point with electric field gradients (24 atoms, 128 k-points, spin-polarised): 40 s on 16 vCPUs (Intel Xeon).", "r²SCAN single point (24 atoms, 128 k-points, spin-polarised): 56 s on 16 vCPUs (Intel Xeon).", "Together these used 26 vCPU-minutes."]}}